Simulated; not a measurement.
{"formula": "Ba3Sc2WO9", "space_group": "P-3m1", "property": "Bader charges", "method": {"name": "r²SCAN, with Bader's analysis of the density", "program": "our DFT code", "known_error": "In our tests on over 100 crystals, our DFT code's and VASP's mean charges of an element differed by 0.01 e in the median, and by about 0.3 e at most, in perchlorates, where our DFT code's match a calculation with all the electrons."}, "notes": ["Sites are numbered by element in the order of the structure's list, and are given only where an element's atoms differ by 0.05 e or more.", "A Bader charge is not an oxidation state: in a salt it's usually smaller, and in an alloy it also counts how the atoms share the space.", "Our own script averages the atoms' charges, and gives any maximum of the density on a bond between two like atoms of a non-metal or metalloid to those atoms.", "The values leave out spin–orbit coupling.", "The remaining notes are on the crystal's structure and ground state.", "The gap in r²SCAN is typically 20 to 30% too narrow, by our tests."], "structure": {"cell": {"a": 5.823, "c": 7.149}, "sites": [["Ba", "1a", 0, 0, 0], ["Ba", "2d", "1/3", "2/3", 0.3243], ["Sc", "2d", "1/3", "2/3", 0.8431], ["W", "1b", 0, 0, 0.5], ["O", "3e", 0.5, 0, 0], ["O", "6i", 0.157, 0.843, 0.6546]], "relaxed_in": "r²SCAN", "starting_structure": "a calculated one, made by putting other elements into a structure from the Materials Project or the Crystallography Open Database and relaxing it with the learned potential PET-OMat"}, "values": {"mean_charges_e": {"Ba": 1.59, "Sc": 2.07, "W": 3.11, "O": -1.34}, "charges_of_unlike_sites_e": {"O1": -1.39, "O2": -1.31}, "mean_basin_volumes_Å3": {"Ba": 21.8, "Sc": 8.3, "W": 8.5, "O": 13.3}}, "ground_state": {"method": "r²SCAN", "program": "our DFT code", "energy_above_hull_meV_per_atom": 0, "magnetic_order": "none"}, "run_times": {"this_property": ["Our DFT code, r²SCAN single point with Bader charges (15 atoms, 243 k-points): 32 s on 4 vCPUs (AMD EPYC)."]}}